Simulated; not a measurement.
{"formula": "BaAg9In4", "space_group": "I4/mcm", "property": "plasma frequency and Fermi velocity", "method": {"name": "r²SCAN", "program": "The DFT code and BoltzTraP2 26.3.1", "known_error": "In our tests on 28 metals, its plasma frequencies missed the measured ones by 13% in the median and were mostly too high, most of all in the magnets Fe and FeSn, at 1.7 and 2.6 times the measured."}, "notes": ["BoltzTraP2 interpolated the bands from 4851 irreducible k-points. The sums over the Fermi surface are at 300 K, without spin–orbit coupling. The plasma frequency is Drude's, unscreened. All electrons are taken to have one mean free path λ, which isn't calculated. Correlations that make electrons heavier are left out."], "structure": {"cell": {"a": 9.416, "c": 13.539}, "sites": [["Ba", "4a", 0, 0, 0.25], ["Ag", "4d", 0, 0.5, 0], ["Ag", "16k", 0.0594, 0.2028, 0], ["Ag", "16l", 0.1159, 0.6159, 0.3203], ["In", "16l", 0.1823, 0.6823, 0.1207]], "relaxed_in": "r²SCAN", "starting_structure": "a calculated one from the Alexandria database"}, "values": {"plasma_frequency_eV": 3.96, "rms_fermi_velocity_1e5_m_per_s": 5.3, "resistivity_times_mean_free_path_1e-16_ohm_m2": 18.4, "lowest_plasma_frequency_eV": 3.52, "highest_plasma_frequency_eV": 4.71, "resistivity_times_mean_free_path_along_best_axis_1e-16_ohm_m2": 14.0, "resistivity_times_mean_free_path_along_worst_axis_1e-16_ohm_m2": 21.8}, "ground_state": {"method": "r²SCAN", "program": "dft", "energy_above_hull_meV_per_atom": 7, "magnetic_order": "none"}, "notes_on_the_results": {"notes": ["The plasma frequency is 3.52 eV in the ab plane and 4.71 along c, with a root mean square of 3.96. On their own k-mesh, these sums have 0.46 states per eV and atom at the Fermi level.", "The resistivity times λ is 21.8 × 10⁻¹⁶ Ω m² in the ab plane and 14.0 along c, with a harmonic mean of 18.4."]}, "run_times": {"this_property": ["r²SCAN single point with band energies, 27 runs (28 atoms, 75 k-points): from 23 s (bands at 18 k-points) to 6.6 min (bands at 441 k-points) on 16 vCPUs, summing to 91 min.", "BoltzTraP2, band interpolation and Boltzmann transport, 6 runs (28 atoms, 10 bands): from 4 s (18 irreducible k-points) to 28 s (1,683 irreducible k-points) on 4 vCPUs (AMD EPYC), summing to 61 s.", "BoltzTraP2, band interpolation and Boltzmann transport (28 atoms, 10 bands, 4,851 irreducible k-points): 1.7 min on 32 vCPUs (Intel Xeon).", "Together these used 25 vCPU-hours."]}}